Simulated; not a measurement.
{"formula": "Al4CO4", "space_group": "Cmc2_1", "property": "a calculation that gave no result", "of": {"calculation": "a search for hops in a learned potential", "settings": {"ion": "O", "by": "vacancy"}}, "method": {"name": "a search for hops in a learned potential, for the crystal as relaxed in r²SCAN", "program": "UPET 0.3.1, and the DFT code"}, "notes": ["The remaining notes are on the crystal's structure and ground state.", "The gap in r²SCAN is typically 20 to 30% too narrow, by our tests."], "structure": {"cell": {"a": 5.737, "b": 8.538, "c": 9.095}, "sites": [["Al", "4a", 0, 0.0619, 0], ["Al", "4a", 0, 0.3986, 0.0804], ["Al", "8b", 0.2288, 0.3359, 0.7904], ["C", "4a", 0, 0.1952, 0.1747], ["O", "4a", 0, 0.1952, 0.8448], ["O", "4a", 0, 0.4419, 0.7008], ["O", "8b", 0.2449, 0.0652, 0.4661]], "relaxed_in": "r²SCAN", "starting_structure": "a measured one from the Crystallography Open Database"}, "ground_state": {"method": "r²SCAN", "program": "dft", "energy_above_hull_meV_per_atom": 0, "magnetic_order": "none"}, "notes_on_the_results": {"notes": ["No barrier is given for O by vacancies, since the search in the learned potential failed to reach the saddle of a hop that may decide the barrier, and a second search, in PET-OMat, gave no sound path either. So DFT had no sound path to calculate. The search ran in the learned potential PET-MAD, in a supercell of 54 atoms that repeats every 8.5 Å, with the crystal's lattice held. The vacancy and its saddles were then relaxed again in a cell of 324 atoms (17.2 Å), whose energies are given. The potential has no notion of charge. The vacancy is lowest at O2. It is 0.23 eV higher at O1 and 0.36 eV higher at O3. Energies are counted from the vacancy's lowest form. The vacancy's lowest hops are one from O2 to O1, of 2.48 Å in the bc plane, with its saddle at 3.20 eV; one from O2 to O3, of 2.79 Å along ⟨212⟩, at 3.35 eV; one from O1 to O3, of 3.88 Å, at 3.93 eV (5.84 in the smaller cell); one from O1 to O3, of 2.75 Å along ⟨221⟩, at 4.12 eV; one from O3 to O3, of 2.81 Å along a, at 4.63 eV in the smaller cell. A saddle that is given only for the smaller cell couldn't be followed into the larger. Of 10 candidate hops, 8 were followed to a saddle. As the potential relaxes them, without DFT, the hops that it followed to a saddle cross the crystal in the ab plane at 3.93 eV, which fails a check and may be far off. That figure doesn't count as a value. Halfway along, and roughly relaxed by the potential in the smaller cell, one hop whose saddle wasn't reached lies at 4.22 eV. The search broke down there, so that is no result. Every barrier, place, length and energy here, but the perfect crystal's, comes from structures that the learned potential relaxed and DFT didn't. Fixed settings of the search for hops, unless a run says otherwise: BFGS relaxes the defect's forms to 0.015 eV/Å or for 150 steps, whichever comes first. A band starts with 5 to 9 images between its ends, and has springs of 1 eV/Å² and the improved tangent. FIRE moves it to 0.3 eV/Å or for 25 steps, and then, with its top image climbing and looser limits for the others, to 0.04 eV/Å or for 80 steps. A band that passes a resting place is split there. A top image that hasn't settled is then moved on its own, by BFGS. A hop is given up if its ends relax to other places, if over 0.12 eV/Å is left on its top image, or if an atom jumps over 2.2 Å between images. In a larger cell BFGS relaxes each form and saddle to 0.01 eV/Å or for 110 steps, with a saddle kept from moving along its band. Any band still running 120 minutes into the search is stopped, and so is any relaxation at 180 minutes. Within one search, any second potential only recalculates the energies, with no atom moved, and its figures aren't given here."]}, "run_times": {"this_calculation": ["The learned potential PET-MAD, relaxations and nudged elastic bands for a vacancy's hops (53 atoms, at least 8 paths, minima and saddles relaxed again with 323 atoms): 17 min on 16 vCPUs (Intel Xeon).", "The learned potential PET-OMat, relaxations and nudged elastic bands for a vacancy's hops (53 atoms, at least 8 paths, minima and saddles relaxed again with 323 atoms): 6.2 min on 16 vCPUs (Intel Xeon).", "Together these used 6.2 vCPU-hours."]}}